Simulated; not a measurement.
{"formula": "HfTaFe2", "space_group": "P4/mmm", "property": "magnetocrystalline anisotropy and orbital moments", "method": {"name": "r²SCAN with spin–orbit coupling, in the projected form, by second variation, summed by tetrahedra", "program": "dft", "known_error": "On 20 ferromagnetic metals in our tests, given their measured structures and orders, it had the measured easy direction for 16 and the anisotropy constant within a factor of two for 10, but another order can reverse its sign. r²SCAN has no unique form for spins that can tilt. On 60 random magnets with small cells, in the DFT code but with smearing, older PAW data and coarser k-meshes, the spin–orbit part in its multicollinear form, which we trust less, differed from the projected form's by a median of 21%, and had the other sign for 6. In the projected form, second variation came within 10% of self-consistent runs for 56 of the 58 of those that had both."}, "notes": ["With so heavy an element, second variation can be a third off a self-consistent result.", "The anisotropy is for 0 K, and includes the dipolar energy. We haven't tested the orbital moments against measurements.", "The remaining notes are on the crystal's structure and ground state.", "r²SCAN puts the magnetic metals Cr, Fe and Co too low in energy beside many of their compounds, so one that has been made can seem unstable, most of all where that element is among its competing phases.", "r²SCAN can give a metal moments that are too large, or that the real one lacks, and can choose the wrong order."], "caution": "The crystal's structure or ground state is in some doubt; see the notes after the results.", "structure": {"cell": {"a": 3.08, "c": 6.284}, "sites": [["Hf", "1a", 0, 0, 0], ["Ta", "1b", 0, 0, 0.5], ["Fe", "2h", 0.5, 0.5, 0.2638]], "relaxed_in": "r²SCAN", "starting_structure": "a calculated one from the Alexandria database"}, "values": {"anisotropy_constant_MJ_per_m3": 2.99, "anisotropy_energy_meV_per_magnetic_atom": 0.56, "easy_axis": "b", "hard_axis": "a", "direction_is_clear_of_the_k_point_error": true, "orbital_moments_μB": {"spins along b": {"Fe": 0.025}, "spins along c": {"Fe": 0.019}}}, "ground_state": {"method": "r²SCAN", "program": "dft", "energy_above_hull_meV_per_atom": 103, "magnetic_order": "antiferromagnetic"}, "notes_on_the_results": {"notes": ["In the calculated order, spins are parallel out to 2.97 Å, and opposed in half of the Fe–Fe pairs at 3.08 Å and in none at 3.31 Å. The real crystal's pattern can be another.", "Spin–orbit coupling is added to the collinear state by second variation. In r²SCAN the spin moments within atomic spheres are Fe ±1.41 μB.", "The easiest direction is b. Spins along c cost 0.56 meV per magnetic atom more, and along a, the hardest, 0.69. The barrier between the first two is K = 2.99 MJ/m³, to within about 0.15 from the k-points and how they are summed. The order has less symmetry than the crystal, and this is for the domain whose spins are reversed by the shortest step along b and kept by that along a.", "In meV per magnetic atom, the energy along c less that along b is made of +0.58 from spin–orbit coupling in second variation with smearing, −0.01 from removing the smearing and −0.02 from the dipolar fields between the atoms (without a sample's shape). Half the change in each element's spin–orbit energy is Hf +0.25, Ta +0.56, Fe −0.24. That splits what two elements cause together equally between them, and would add up to the first part if second order were exact.", "Orbital moments are means over a site's atoms, projected on orthogonalised (Löwdin) atomic orbitals, in second variation, and positive where parallel to the atom's spin.", "The dipolar part is summed over the spin density of the run without spin–orbit coupling. It leaves out each atom's field on itself, taking an atom to be all the points that lie nearest to it.", "In its projected form, r²SCAN sees the spin density only along the direction that is being tested, so a tilt of the spins away from that direction has no exchange field.", "The finest k-mesh has 2,592 points. The directions' energies are summed on it by tetrahedra, which have no smearing but converge more slowly with the k-mesh. The density, the spin and orbital moments and the elements' shares have a Gaussian smearing of 0.1 eV. The PAW data and the cutoff, of 561 eV, are the defaults of the DFT code.", "The remaining notes are on the crystal's structure and ground state.", "In its magnetic order, a distortion strains the crystal by up to 1.1%, which is averaged out in the structure that is given."]}, "run_times": {"this_property": ["r²SCAN single point (8 atoms, 324 k-points, spin-polarised): 51 s on 8 vCPUs (Intel Xeon).", "NumPy and SciPy, dipolar sum over the spin density: 15 s on 8 vCPUs (Intel Xeon).", "r²SCAN single point with force-theorem magnetic anisotropy, continued from the converged state (8 atoms, 324 k-points, 2,592-point k-mesh for the non-self-consistent bands, spin-polarised): 3.1 min on 8 vCPUs (Intel Xeon).", "Together these used 33 vCPU-minutes."]}}